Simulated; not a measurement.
{"film": "amorphous Ga–Zn oxide (Ga:Zn = 1:5)", "defect": "an oxygen vacancy", "method": "Plane-wave PAW DFT in VASP 6.6.1, with the potentials In_d, Ga_d_GW, Zn, O and H, at 450 eV, in a periodic amorphous cell of about 72 metal atoms, made self-consistent at the one k-point (¼, ¼, ¼). Each run begins with a rough one in PBEsol, which in a charged cell gives a BRMIX warning, as it starts from neutral atoms. Every run is a single point at a structure that r²SCAN relaxed in our DFT code, in a cell that a learned potential had quenched. A defect's structure is a minimum from a search about one site. It needn't be the lowest there, nor its charge the stable one. The cell has one defect for about 100 O, and a uniform background cancels any charge. Its O are matched to the perfect film's by the least movement, which also names any vacant site, and a distance from the defect is from the nearest of that site and its H. r²SCAN and LAK are meta-GGAs, and HSE06 is a screened hybrid. A hyperfine coupling, as ESR or ENDOR sees it, is between the cell's one unpaired electron and a nucleus, with the atoms at rest, scalar relativity and no spin–orbit coupling. It has an isotropic (Fermi contact) part and a dipolar one, and its principal values include both. The core's polarisation is included for O, and left out for the metals. The nuclear g-factors are 5.586 for ¹H, −0.758 for ¹⁷O, 1.231 for ¹¹⁵In, 1.344 for ⁶⁹Ga and 0.350 for ⁶⁷Zn, from PySCF's table. An atom's spin is that within its own sphere, so the atoms' spins add up to less than one, and H's small sphere holds only about 37% of a neutral H atom's. The spread is the share of the atoms over which the spin lies, by the participation ratio of their spins' sizes. The pattern's standard deviation is that in field of all the ESR lines together, resolved splittings included, from the couplings of all the cell's In, Ga and H, taken as those isotopes, over all directions, at a g of 2 and in a much greater field. It isn't one line's width, and where one nucleus gives most of it, ESR may see separate lines. In, Ga and Zn count as bonded to O within 2.65, 2.35 and 2.5 Å, and to H within 2.45, 2.2 and 2.25, and H to O within 1.3.", "film's_making": "The film is modelled by 7 cubic, periodic and stoichiometric cells of 150 atoms, with no surface and no hydrogen of their own. A learned potential cooled each from a melt, at 30 K/ps from 1,900 to 700 K, at no pressure. Most compositions were cooled more slowly, but those like this one then tend to crystallise. 1 more of this film's cells was dropped for beginning to crystallise. r²SCAN relaxed the cells to zero pressure, though a cube keeps a shear stress of about 1 GPa, and aged them: it put a vacancy (neutral, and +2) or a proton at each O, or a hydride beside each metal atom, relaxed, undid that and relaxed again, and kept any form that was over 0.04 eV lower with no O–O or metal–metal bond. A wider search can still find lower ones. A sputtered or ALD film isn't made so, and its structure may differ.", "known_errors": "Such a form is almost never the stable one, and many sites have none. Of about 2,100, 99% lay over the mean of the two neighbouring charges in HSE06, and a neutral H atom by 1.7 to 3.2 eV. In eight small radicals in r²SCAN, each element's largest principal values were on average within 3% of those of PySCF with all electrons. In another, whose spin lies in a p orbital of O, r²SCAN's isotropic part there was 50% too large, and HSE06's 4%. At a Zn with spin in its d shell, the core's term that is left out can exceed the isotropic coupling. In six defects' cells in r²SCAN, four k-points moved the largest isotropic coupling by at most 3%, though in three the gap closed, so a larger cell, which wasn't tried, might not hold the electron so. LAK's and HSE06's values are at r²SCAN's structure, and would differ at their own. No second code has repeated a film.", "lab_check": "Against the largest principal values at ten nuclei, of interstitial Zn in ZnSe, H in CaF₂, muonium in MgO and the radicals ZnH, GaO and InO, HSE06's median miss was 5%, with eight within 30%, which passes our bars of 15% and three quarters. r²SCAN's was 5%, and LAK's 6%. But the only Ga and In among them, in GaO and InO, were 46 and 68% too small in HSE06, 30 and 44% in r²SCAN, and 10 and 12% in LAK. We found no measured coupling of a vacancy, or in a film.", "series": "Hyperfine couplings: oxygen vacancies in amorphous Ga–Zn oxide (Ga:Zn = 1:5)", "cell": {"name": "cell 6, site 91", "atoms_with_no_defect": "Ga12 Zn60 O78", "side_Å": 12.24, "film's_density_g/cm³": 5.27}, "charge": "+1", "metals_about_the_vacant_site_in_the_perfect_film": "GaZn2", "atoms_within_4_Å_of_the_defect_or_described_below,_by_their_numbers_in_this_cell,_xyz_in_Å": "the vacant site: 0.00 0.00 0.00; Zn 44: 0.88 -0.42 -1.40; Zn 41: -1.69 -0.50 -0.46; O 91: 2.34 -0.63 0.04; Ga 7: 1.57 -0.84 1.69; O 134: -2.00 -0.07 1.49; O 110: 0.99 0.75 2.44; Zn 49: -0.87 1.45 2.16; O 87: 0.39 -2.24 1.59; Zn 19: -0.07 -2.80 -0.35; O 127: -2.00 -2.41 -0.32; O 89: 1.27 -2.35 -1.69; O 108: -0.18 2.95 1.17; Zn 66: -1.24 -1.61 2.50; O 114: 1.57 0.59 -2.85; O 131: -2.62 -0.12 -2.21; O 78: -3.06 2.16 0.20; Zn 36: 0.32 2.05 -3.18; Zn 60: 3.76 0.63 0.43; Zn 37: -2.96 1.90 -1.77; Zn 16: 3.21 -2.03 -1.18; Zn 67: 1.77 2.76 2.30", "electrons": "one more than O²⁻, OH⁻, H⁻ and H₂ need", "spin's_spread": {"r²SCAN": 0.061, "LAK": 0.059, "HSE06": 0.049}, "atom_with_the_most_spin_in_its_sphere": {"r²SCAN": "Zn 44", "LAK": "Zn 44", "HSE06": "Zn 44"}, "nuclei,_which_are_any_H_and_the_atoms_with_the_most_spin_or_contact_density": [{"nucleus": "⁶⁷Zn of atom 44", "neighbours": "O at 1.90, 1.99 and 2.06 Å; nearest metal Zn at 2.73 Å", "from_the_defect_Å": 1.7, "in_the_perfect_film": "O at 1.87, 1.88, 2.01 and 2.14 Å; nearest metal Zn at 2.76 Å", "spin_in_s,_p_and_d": {"r²SCAN": "0.071 0.066 0.003", "LAK": "0.076 0.070 0.000", "HSE06": "0.077 0.068 0.003"}, "isotropic_coupling_MHz": {"r²SCAN": 323, "LAK": 327, "HSE06": 336}, "principal_values_MHz": {"r²SCAN": [310, 313, 346], "LAK": [313, 316, 351], "HSE06": [323, 325, 360]}}, {"nucleus": "⁶⁷Zn of atom 41", "neighbours": "O at 1.94, 2.02 and 2.02 Å; nearest metal Zn at 2.73 Å", "from_the_defect_Å": 1.82, "in_the_perfect_film": "O at 1.90, 1.95, 2.07 and 2.16 Å; nearest metal Zn at 2.75 Å", "moved_from_there_Å": 0.24, "spin_in_s,_p_and_d": {"r²SCAN": "0.044 0.050 0.015", "LAK": "0.045 0.052 0.013", "HSE06": "0.051 0.053 0.013"}, "isotropic_coupling_MHz": {"r²SCAN": 199, "LAK": 192, "HSE06": 219}, "principal_values_MHz": {"r²SCAN": [187, 190, 220], "LAK": [180, 183, 214], "HSE06": [207, 209, 240]}}, {"nucleus": "¹⁷O of atom 89", "neighbours_(and_how_many_O_each_metal_has)": "Zn at 1.95 Å (4 O), Zn at 1.97 Å (4 O), Zn at 1.99 Å (3 O), Zn at 2.04 Å (4 O)", "from_the_defect_Å": 3.16, "in_the_perfect_film": "Zn at 1.95 Å (4 O), Zn at 1.96 Å (4 O), Zn at 2.01 Å (4 O), Zn at 2.07 Å (4 O)", "moved_from_there_Å": 0.03, "spin_in_s,_p_and_d": {"r²SCAN": "0.004 0.050 0.000", "LAK": "0.004 0.051 0.000", "HSE06": "0.004 0.049 0.000"}, "isotropic_coupling_MHz": {"r²SCAN": -32.6, "LAK": -34.4, "HSE06": -34.1}, "principal_values_MHz": {"r²SCAN": [-22.7, -22.8, -52.2], "LAK": [-25.1, -25.2, -52.8], "HSE06": [-23.9, -24.3, -54.2]}}, {"nucleus": "¹⁷O of atom 131", "neighbours_(and_how_many_O_each_metal_has)": "Ga at 1.91 Å (4 O), Zn at 2.02 Å (3 O), Zn at 2.04 Å (4 O), Zn at 2.10 Å (4 O)", "from_the_defect_Å": 3.43, "in_the_perfect_film": "Ga at 1.91 Å (4 O), Zn at 2.02 Å (4 O), Zn at 2.07 Å (4 O), Zn at 2.08 Å (4 O)", "moved_from_there_Å": 0.07, "spin_in_s,_p_and_d": {"r²SCAN": "0.005 0.042 0.000", "LAK": "0.005 0.046 0.000", "HSE06": "0.005 0.038 0.000"}, "isotropic_coupling_MHz": {"r²SCAN": -45.1, "LAK": -45.8, "HSE06": -45.9}, "principal_values_MHz": {"r²SCAN": [-36.8, -36.8, -61.7], "LAK": [-37.4, -37.7, -62.4], "HSE06": [-38.0, -38.2, -61.6]}}, {"nucleus": "⁶⁷Zn of atom 19", "neighbours": "O at 1.93, 1.95, 1.97 and 2.07 Å; nearest metal Zn at 2.77 Å", "from_the_defect_Å": 2.82, "in_the_perfect_film": "O at 1.95, 1.95, 1.99 and 2.07 Å; nearest metal Zn at 2.82 Å", "moved_from_there_Å": 0.05, "spin_in_s,_p_and_d": {"r²SCAN": "-0.003 -0.002 0.010", "LAK": "-0.004 -0.003 0.010", "HSE06": "-0.003 -0.002 0.008"}, "isotropic_coupling_MHz": {"r²SCAN": -14.6, "LAK": -15.7, "HSE06": -12.3}, "principal_values_MHz": {"r²SCAN": [-12.5, -14.5, -16.9], "LAK": [-13.4, -15.8, -18.0], "HSE06": [-10.2, -12.5, -14.4]}}, {"nucleus": "⁶⁷Zn of atom 16", "neighbours": "O at 1.92, 2.04, 2.05 and 2.07 Å; nearest metal Zn at 2.84 Å", "from_the_defect_Å": 3.98, "in_the_perfect_film": "O at 1.92, 1.97, 2.07 and 2.08 Å; nearest metal Zn at 2.76 Å", "moved_from_there_Å": 0.07, "spin_in_s,_p_and_d": {"r²SCAN": "0.002 0.000 0.002", "LAK": "0.002 0.000 0.002", "HSE06": "0.002 0.000 0.001"}, "isotropic_coupling_MHz": {"r²SCAN": 9.9, "LAK": 8.1, "HSE06": 9.4}, "principal_values_MHz": {"r²SCAN": [9.5, 9.8, 10.3], "LAK": [7.7, 8.1, 8.5], "HSE06": [9.1, 9.4, 9.7]}}], "ESR_pattern's_standard_deviation_mT": {"whole": {"r²SCAN": 0.5, "LAK": 0.6, "HSE06": 0.5}, "without_the_nucleus_that_adds_most": {"r²SCAN": 0.4, "LAK": 0.4, "HSE06": 0.3}}, "run_times": ["r²SCAN single point with spin, and hyperfine couplings, in VASP (149 atoms): 748 s on 16 vCPUs (AMD EPYC).", "LAK single point with spin, and hyperfine couplings, in VASP (149 atoms): 1,446 s on 16 vCPUs (AMD EPYC).", "HSE06 single point with spin, and hyperfine couplings, in VASP (149 atoms): 3,178 s on 32 vCPUs (AMD EPYC)."]}